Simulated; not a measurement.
{"material": "amorphous Si₅₂Ti₂₅B₁₄Ge₉ oxide", "family": "silicate glasses and oxynitrides", "design": {"base": "Si", "second": "Ge", "second_percent": 9, "third": "B", "third_percent": 14, "fourth": "Ti", "fourth_percent": 25, "nitrogen": 0}, "nominal_atomic_percent": {"B": 4.78, "Ge": 3.07, "O": 65.87, "Si": 17.75, "Ti": 8.53}, "method": "The learned potential PET-MAD-S 1.6 cooled 6 melts of about 100 atoms (starting temperature 3900 to 4300 K) at 110 to 120 K/ps, with its pressure corrected to DFT's, to 45% of their starting temperature, and then to 300 K in a few ps. r²SCAN+rVV10 then relaxed each glass's atoms and volume at 0 K. Springs kept the hot anions from pairing. So fast a quench leaves more disorder than a real glass has, and the composition may really crystallise or unmix. VASP then calculated the cells in r²SCAN+rVV10 at one k-point, without spin. A cell counts as relaxed if no force is over 0.15 eV/Å. A learned potential proposes how the ions follow a strain or a field, and directions in which it slides are pinned. That can leave one cell's modulus a fifth too high. The moduli are Voigt's averages, an upper bound. Neighbours are counted within 1.32 times the cation's usual distance to its three nearest anions, and their means are over the cations. The mean bond length averages each kind of bond's median. The formation energy is from the elements' crystals and molecules, whose runs had their own cutoff and k-meshes, with no correction. The electrons' responses are plain r²SCAN's. The spectrum is of independent electrons on a finer mesh, with the empty bands raised by HSE06's shift. Tauc's line is fitted where α is 30,000 to 200,000 per cm, and no gap is given where it ends well below the cells' lowest transitions. The index is at 633 nm, from ε∞ in a finite field, with that spectrum's dispersion.", "check_against_measurements": {"summary": "Against measurements on dense films and bulk glasses of oxides and oxynitrides, this method's mean error, and its root-mean-square error in a change, were: density 1% low and 5% (45 cases); Young's modulus 18% low and 21% (29 cases); index 1% high and 3% (34 cases); dielectric constant κ 3% low and 37% (76 cases); Tauc gap 13% low and 23% (31 cases, and 1 with no value). Over amorphous materials of all sorts, they were 1% high and 2% for 50 bond lengths, and 1% high and 13% for 53 coordination numbers. No formation energy or thermal conductivity was compared.", "properties": {"density": {"bar": "met", "least_change_taken_as_resolved": "12%"}, "Young's modulus": {"bar": "missed, with an error in a change of 21% (23% among films), against a bar of 11% and 64% for predicting no change", "least_change_taken_as_resolved": "26%"}, "refractive index": {"bar": "missed, with an error in a change of 4.1% among films, against a bar of 3.5% and 19% for predicting no change", "least_change_taken_as_resolved": "7%"}, "dielectric constant κ": {"bar": "missed, with an error in a change of 37% (45% among films), against a bar of 15% and 90% for predicting no change", "least_change_taken_as_resolved": "57%"}, "Tauc gap": {"bar": "missed, with an error in a change of 23%, against a bar of 9% and 39% for predicting no change", "least_change_taken_as_resolved": "26%"}, "mean bond length": {"bar": "missed, with an error in a change of 2.7% among films, against a bar of 2% and 22% for predicting no change", "least_change_taken_as_resolved": "4%"}, "mean coordination number": {"bar": "missed, with an error in a change of 13% (15% among films), against a bar of 10% and 69% for predicting no change", "least_change_taken_as_resolved": "17%"}}}, "density_g_per_cm3": {"mean": 2.631, "standard_error": 0.032, "cells": 6}, "youngs_modulus_gpa": {"mean": 58.901, "standard_error": 2.814, "cells": 6}, "refractive_index": {"mean": 1.652, "standard_error": 0.012, "cells": 4}, "static_dielectric_constant": {"mean": 5.745, "standard_error": 0.209, "cells": 4}, "tauc_gap_ev": {"mean": 4.822, "standard_error": 0.134, "cells": 4}, "mean_coordination": {"mean": 4.029, "standard_error": 0.023, "cells": 6}, "mean_bond_length_angstrom": {"mean": 1.669, "standard_error": 0.003, "cells": 6}, "formation_energy_ev_per_atom": {"mean": -2.869, "standard_error": 0.006, "cells": 6}, "reuss_lower_bound_on_youngs_modulus_gpa": 50.246, "neighbours": {"B": {"O": {"number": 3.0, "median_distance_angstrom": 1.369}}, "Ge": {"O": {"number": 4.167, "median_distance_angstrom": 1.754}}, "O": {"B": {"number": 0.212, "median_distance_angstrom": 1.369}, "Ge": {"number": 0.189, "median_distance_angstrom": 1.754}, "Si": {"number": 1.081, "median_distance_angstrom": 1.621}, "Ti": {"number": 0.604, "median_distance_angstrom": 1.834}}, "Si": {"O": {"number": 4.0, "median_distance_angstrom": 1.621}}, "Ti": {"O": {"number": 4.596, "median_distance_angstrom": 1.834}}}, "spectrum": {"note": "Near and below the gap it includes the defect states that so fast a quench leaves.", "photon_energy_ev": [3.8, 4.3, 4.8, 5.3, 5.8, 6.3, 6.8, 7.3, 7.8], "epsilon_2": [0.0, 0.001, 0.027, 0.285, 1.003, 1.604, 1.664, 1.585, 1.665]}, "notes_on_the_results": {"remarks": ["HSE06's highest filled and lowest empty levels at Γ, which may be a defect's, lie 5.09, 4.22, 4.59, 4.73 eV apart in the cells. It puts the six levels on each side of the gap 1.31 eV further apart, on average, than r²SCAN does.", "Tauc's line is fitted to the cells' mean r²SCAN spectrum of independent electrons, raised by that much, where α is 30,000 to 200,000 cm⁻¹. α first reaches 10,000 cm⁻¹ at 5.00 eV and 100,000 cm⁻¹ at 5.60 eV.", "The cells' own indices are 1.621, 1.657, 1.652, 1.677, and those cells' mean density is 2.620 g/cm³."]}, "run_times": ["melt and quench on the learned potential PET-MAD-S 1.6 (with VASP's single points, to correct its pressure), 6 runs (99 to 102 atoms): 3,708 to 4,432 s each on 4 vCPUs (Intel Xeon).", "r²SCAN+rVV10 relaxation in VASP, 6 runs (99 to 102 atoms): 488 to 2,648 s each on 16 vCPUs (AMD EPYC, Intel Xeon).", "r²SCAN response to a field in VASP, 4 runs (99 to 102 atoms): 1,900 to 2,321 s each on 16 vCPUs (AMD EPYC).", "r²SCAN response to a field in VASP (again, by damped steps, as the Born charges had missed their sum rule), 2 runs (100 to 102 atoms): 1,463 to 2,174 s each on 16 vCPUs (AMD EPYC, Intel Xeon).", "r²SCAN+rVV10 force constants in VASP, 4 runs (99 to 102 atoms): 992 to 2,280 s each on 16 vCPUs (AMD EPYC, Intel Xeon).", "r²SCAN+rVV10 elastic constants in VASP, 6 runs (99 to 102 atoms): 1,369 to 2,882 s each on 16 vCPUs (AMD EPYC, Intel Xeon).", "HSE06 levels in VASP, 4 runs (99 to 102 atoms): 214 to 334 s each on 16 vCPUs (AMD EPYC, Intel Xeon).", "r²SCAN optical spectrum in VASP, 4 runs (99 to 102 atoms): 715 to 989 s each on 16 vCPUs (AMD EPYC)."]}